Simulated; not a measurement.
{"formula": "K2Te", "space_group": "Fm-3m", "property": "relaxed structure and ground state", "method": {"name": "r²SCAN+D4", "program": "dft", "in_general": "The crystal is relaxed with density functional theory in a plane-wave PAW code, using r²SCAN+D4, with spin. That is r²SCAN, a meta-GGA functional, with the D4 correction for dispersion forces. DFT starts from a learned potential's guess (PET-MAD or PET-OMat) where that lies near the starting structure, and from the starting structure too where the guess goes far. A few collinear magnetic orders are tried wherever a moment survives, and the relaxation keeps the starting symmetry unless such an order lowers it. All this is at 0 K, for perfectly ordered crystals, without zero-point energy, spin–orbit coupling or a Hubbard U. D4 adds an attraction between pairs of atoms, whose strength goes by their elements, their numbers of neighbours and their estimated charges, and a term for triples. For many elements the pairs' strength can change abruptly with the number of neighbours, which put steps of up to 40 meV per atom in the energies of their measured crystals as we scaled the cells. Such steps turned up with Be, Na, Mg, K, Ca, Cr, Mn, Fe, Co, Ni, Rb, Sr, Tc, Ru, Pd, In, Sn, Cs, Ba, Eu, Re, Os, Tl and Pb, though seldom with some of them. Smaller ones, of up to about 7 meV per atom, also turned up with some of the other elements, most often Mo and W.", "caveats": ["Spin–orbit coupling, which is left out, may narrow this gap. In our tests on 257 tellurides, pooled over methods from PBE and r²SCAN to hybrids and G₀W₀, it took 0.2 eV off the gap in the median, and up to 0.6."]}, "notes": ["The dispersion term of r²SCAN+D4 can change abruptly with an atom's number of neighbours. As we scaled measured crystals' cells, this put steps of up to 12 meV per atom in the energies of some with K. We didn't check this crystal or its elements' references for such a step. One could make its cell and energy wrong."], "values": {"volume_Å3_per_atom": 45.15, "density_g_per_cm3": 2.52, "formation_energy_eV_per_atom": -1.202, "band_gap_eV": 2.62, "least_direct_gap_eV": 2.67, "magnetic_order": "none"}, "structure": {"cell": {"a": 8.152}, "sites": [["K", "8c", 0.25, 0.25, 0.25], ["Te", "4a", 0, 0, 0]], "relaxed_in": "r²SCAN+D4", "starting_structure": "a measured one from the Crystallography Open Database", "before_relaxation": {"space_group": "Fm-3m", "cell": {"a": 8.152}, "sites": [["K", "8c", 0.25, 0.25, 0.25], ["Te", "4a", 0, 0, 0]]}}, "measured": ["Measured at an unlisted temperature: a = 8.152 Å (Zintl et al., Zeitschrift für Elektrochemie und angewandte physikalische Chemie 40, 588, 1934; COD 1011377). Cells that old were often given in kX units, and so may be 0.2% too short. The relaxed volume is the same."], "notes_on_the_results": {"notes": ["Relaxed K₂Te: space group Fm-3m, 3 atoms in the primitive cell, 45.15 Å³ per atom, 2.52 g/cm³", "Neighbours: K has 4 Te at 3.53 Å [KTe₄ tetrahedron]. Te has 8 K at 3.53 Å [TeK₈ cube].", "Formation energy: −1.202 eV per atom, from bcc K (space group Im-3m) and trigonal Te (space group P3_121).", "Magnetism: no moments survive from a start with parallel spins.", "Band gap (r²SCAN+D4): 2.62 eV, indirect, from L to Γ. The least direct gap is 2.67 eV, at Γ. Spin–orbit coupling, which is left out, may narrow this gap. In our tests on 257 tellurides, pooled over methods from PBE and r²SCAN to hybrids and G₀W₀, it took 0.2 eV off the gap in the median, and up to 0.6."]}, "run_times": {"this_calculation": ["r²SCAN+D4 single point (3 atoms, 4×4×4 k-mesh, spin-polarised): 3 s on 4 vCPUs (AMD EPYC).", "r²SCAN+D4 relaxation, 2 runs (3 atoms): 3 s (4×4×4 k-mesh, 3 steps) and 3 s (7×7×7 k-mesh, 2 steps) on 4 vCPUs (AMD EPYC).", "r²SCAN+D4 single point with band energies, 2 runs (3 atoms, 4×4×4 k-mesh): 3 s (bands at 33 k-points) and 3 s (bands at 12 k-points) on 4 vCPUs (AMD EPYC).", "Together these used 60 vCPU-seconds."]}}